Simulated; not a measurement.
{"formula": "Y2IrCu3Ge4", "space_group": "P-4m2", "property": "Bader charges", "method": {"name": "r²SCAN, with Bader's analysis of the density", "program": "our DFT code", "known_error": "In our tests on over 100 crystals, our DFT code's and VASP's mean charges of an element differed by 0.01 e in the median, and by about 0.3 e at most, in perchlorates, where our DFT code's match a calculation with all the electrons."}, "notes": ["Sites are numbered by element in the order of the structure's list, and are given only where an element's atoms differ by 0.05 e or more.", "A Bader charge is not an oxidation state: in a salt it's usually smaller, and in an alloy it also counts how the atoms share the space.", "Our own script averages the atoms' charges, and gives any maximum of the density on a bond between two like atoms of a non-metal or metalloid to those atoms.", "Electrons between the atoms, as in an electride, count as an atom's unless the density has a maximum there.", "The values leave out spin–orbit coupling."], "values": {"mean_charges_e": {"Y": 1.74, "Ir": -1.19, "Cu": -0.31, "Ge": -0.34}, "charges_of_unlike_sites_e": {"Cu1": -0.04, "Cu2": -0.44, "Ge1": -0.39, "Ge2": -0.39, "Ge3": -0.3}, "mean_basin_volumes_Å3": {"Y": 15.6, "Ir": 22.4, "Cu": 14.5, "Ge": 18.2}}, "structure": {"cell": {"a": 4.112, "c": 10.046}, "sites": [["Y", "2g", 0, 0.5, 0.2512], ["Ir", "1a", 0, 0, 0], ["Cu", "1b", 0.5, 0.5, 0], ["Cu", "2g", 0, 0.5, 0.6315], ["Ge", "1c", 0.5, 0.5, 0.5], ["Ge", "1d", 0, 0, 0.5], ["Ge", "2g", 0, 0.5, 0.8649]], "relaxed_in": "r²SCAN", "starting_structure": "a calculated one from the Alexandria database"}, "ground_state": {"method": "r²SCAN", "program": "our DFT code", "energy_above_hull_meV_per_atom": 75, "magnetic_order": "none"}, "run_times": {"this_property": ["Our DFT code, r²SCAN single point with Bader charges (10 atoms, 576 k-points): 48 s on 4 vCPUs (AMD EPYC)."]}}